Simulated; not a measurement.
{"formula": "BaSO4", "space_group": "Pnma", "property": "Bader charges", "method": {"name": "r²SCAN, with Bader's analysis of the density", "program": "our DFT code", "known_error": "In our tests on over 100 crystals, our DFT code's and VASP's mean charges of an element differed by 0.01 e in the median, and by about 0.3 e at most, in perchlorates, where our DFT code's match a calculation with all the electrons."}, "notes": ["A Bader charge is not an oxidation state: in a salt it's usually smaller, and in an alloy it also counts how the atoms share the space.", "Our own script averages the atoms' charges, and gives any maximum of the density on a bond between two like atoms of a non-metal or metalloid to those atoms.", "The remaining notes are on the crystal's structure and ground state.", "The gap in r²SCAN is typically 20 to 30% too narrow, by our tests."], "caution": "The crystal's structure or ground state is in some doubt; see the notes after the results.", "structure": {"cell": {"a": 8.905, "b": 5.454, "c": 7.177}, "sites": [["Ba", "4c", 0.1845, 0.25, 0.1577], ["S", "4c", 0.0635, 0.25, 0.6906], ["O", "4c", 0.1851, 0.25, 0.5502], ["O", "4c", 0.4135, 0.25, 0.8942], ["O", "8d", 0.0807, 0.0291, 0.8115]], "relaxed_in": "r²SCAN", "starting_structure": "a calculated one from the Materials Project"}, "values": {"mean_charges_e": {"Ba": 1.73, "S": 4.07, "O": -1.45}, "mean_basin_volumes_Å3": {"Ba": 23.4, "S": 3.4, "O": 15.1}}, "ground_state": {"method": "r²SCAN", "program": "our DFT code", "energy_above_hull_meV_per_atom": 0, "magnetic_order": "none"}, "notes_on_the_results": {"notes": ["The remaining notes are on the crystal's structure and ground state.", "The crystal's relaxation began in space group P2_12_12_1 with 24 atoms in the primitive cell, and ended within 0.03 Å of the higher symmetry of space group Pnma.", "Learned potentials relaxed some other structures of this formula and put them higher, and DFT didn't calculate them, so one may still be lower."]}, "run_times": {"this_property": ["Our DFT code, r²SCAN single point with Bader charges (24 atoms, 120 k-points): 19 s on 16 vCPUs (AMD EPYC)."]}}